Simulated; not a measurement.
{"series": "Permittivity and gap: anatase TiO₂ with 4 M for Ti and 8 Ta for Ti in 12 formula units, in the lowest arrangement found, stress-free", "what_changes": "M", "about": "These values are gathered from the members' own records, and the series may have further members that aren't given here. A pair of members is compared in the methods that have both. The methods disagree on it if two put it in opposite orders, each by more than any stated margin, and it's otherwise too close to tell if one is within that margin. Signs are counted likewise. A percentage is null where the mean size is within the margin. Agreement between methods doesn't show that they're right.", "quantities": [{"quantity": "1000 over the mean static permittivity", "methods_and_checks": ["DFT in VASP at 0 K, in small ordered cells, from structures that the learned potential PET-MAD proposed. Each functional has its own relaxations. A ferroelectric cell's permittivity is that of one frozen domain. So a dopant or strain that makes it more polar can lower it here, and yet raise it at room temperature, by bringing the Curie point nearer. No such permittivity has a check against measurements. Of the checks against measurements that bear on such cells, r²SCAN+rVV10 passed 1 and missed 3, as the members' records say. It missed the check of changes with doping and alloying. A doped cell is one arrangement in one shape of cell, either of which can decide the sign of a change."], "members": [{"member": "Mg", "note": "As the cell repeats, its added Ta and Mg atoms form an endless network of sites under 4 Å apart.", "r²SCAN+rVV10": 53.8, "PBEsol": 50.7, "LDA": 55.3}, {"member": "Zn", "note": "As the cell repeats, its added Ta and Zn atoms form an endless network of sites under 4 Å apart.", "r²SCAN+rVV10": 48.1, "PBEsol": 46.2, "LDA": 50.3}], "agreement": {"margin": 0.6, "all methods": {"on_each_member's_sign": {"agree": 2, "disagree": 0}, "on_each_pair's_order": {"agree": 1, "disagree": 0}}, "PBEsol against r²SCAN+rVV10": {"on_each_member's_sign": {"agree": 2, "disagree": 0}, "on_each_pair's_order": {"agree": 1, "disagree": 0}, "mean_difference": -2.5, "mean_absolute_difference_as_percent_of_the_mean_size": 4.9, "mean_absolute_difference_in_changes_between_members_as_percent_of_their_mean_size": 21.1}, "LDA against r²SCAN+rVV10": {"on_each_member's_sign": {"agree": 2, "disagree": 0}, "on_each_pair's_order": {"agree": 1, "disagree": 0}, "mean_difference": 1.85, "mean_absolute_difference_as_percent_of_the_mean_size": 3.6, "mean_absolute_difference_in_changes_between_members_as_percent_of_their_mean_size": 12.3}}}, {"quantity": "the permittivity between fields of ±1 MV/cm along the most polarisable axis", "methods_and_checks": ["DFT in VASP at 0 K, in small ordered cells, from structures that the learned potential PET-MAD proposed. Each functional has its own relaxations. Of the checks against measurements that bear on such cells, r²SCAN+rVV10 passed none and missed 1, as the members' records say. A doped cell is one arrangement in one shape of cell, either of which can decide the sign of a change."], "members": [{"member": "Mg", "note": "As the cell repeats, its added Ta and Mg atoms form an endless network of sites under 4 Å apart.", "r²SCAN+rVV10": 23.0, "PBEsol": 24.5, "LDA": 22.5}, {"member": "Zn", "note": "As the cell repeats, its added Ta and Zn atoms form an endless network of sites under 4 Å apart.", "r²SCAN+rVV10": 25.4, "PBEsol": 26.7, "LDA": 24.2}], "agreement": {"margin": 0.7, "all methods": {"on_each_member's_sign": {"agree": 2, "disagree": 0}, "on_each_pair's_order": {"agree": 1, "disagree": 0}}, "PBEsol against r²SCAN+rVV10": {"on_each_member's_sign": {"agree": 2, "disagree": 0}, "on_each_pair's_order": {"agree": 1, "disagree": 0}, "mean_difference": 1.4, "mean_absolute_difference_as_percent_of_the_mean_size": 5.8, "mean_absolute_difference_in_changes_between_members_as_percent_of_their_mean_size": 8.3}, "LDA against r²SCAN+rVV10": {"on_each_member's_sign": {"agree": 2, "disagree": 0}, "on_each_pair's_order": {"agree": 1, "disagree": 0}, "mean_difference": -0.85, "mean_absolute_difference_as_percent_of_the_mean_size": 3.5, "mean_absolute_difference_in_changes_between_members_as_percent_of_their_mean_size": 29.2}}}, {"quantity": "the gap, in eV", "methods_and_checks": ["DFT in VASP at 0 K, in small ordered cells, from structures that the learned potential PET-MAD proposed. Each functional has its own relaxations, but for the hybrids and any G₀W₀, which are on the r²SCAN+rVV10 structures. Of the checks against measurements that bear on such cells, HSE06 passed 1 and missed none, as the members' records say. A doped cell is one arrangement in one shape of cell, either of which can decide the sign of a change."], "members": [{"member": "Mg", "note": "As the cell repeats, its added Ta and Mg atoms form an endless network of sites under 4 Å apart.", "r²SCAN+rVV10": 3.9, "PBEsol": 3.42, "LDA": 3.36, "HSE06": 4.92, "dielectric-dependent hybrid": 5.49}, {"member": "Zn", "note": "As the cell repeats, its added Ta and Zn atoms form an endless network of sites under 4 Å apart.", "r²SCAN+rVV10": 3.26, "PBEsol": 2.85, "LDA": 2.74, "HSE06": 4.41, "dielectric-dependent hybrid": 4.77}], "agreement": {"margin": 0.02, "all methods": {"on_each_member's_sign": {"agree": 2, "disagree": 0}, "on_each_pair's_order": {"agree": 1, "disagree": 0}}, "PBEsol against r²SCAN+rVV10": {"on_each_member's_sign": {"agree": 2, "disagree": 0}, "on_each_pair's_order": {"agree": 1, "disagree": 0}, "mean_difference": -0.445, "mean_absolute_difference_as_percent_of_the_mean_size": 12.4, "mean_absolute_difference_in_changes_between_members_as_percent_of_their_mean_size": 10.9}, "LDA against r²SCAN+rVV10": {"on_each_member's_sign": {"agree": 2, "disagree": 0}, "on_each_pair's_order": {"agree": 1, "disagree": 0}, "mean_difference": -0.53, "mean_absolute_difference_as_percent_of_the_mean_size": 14.8, "mean_absolute_difference_in_changes_between_members_as_percent_of_their_mean_size": 3.1}, "HSE06 against r²SCAN+rVV10": {"on_each_member's_sign": {"agree": 2, "disagree": 0}, "on_each_pair's_order": {"agree": 1, "disagree": 0}, "mean_difference": 1.09, "mean_absolute_difference_as_percent_of_the_mean_size": 30.3, "mean_absolute_difference_in_changes_between_members_as_percent_of_their_mean_size": 20.3}, "dielectric-dependent hybrid against r²SCAN+rVV10": {"on_each_member's_sign": {"agree": 2, "disagree": 0}, "on_each_pair's_order": {"agree": 1, "disagree": 0}, "mean_difference": 1.55, "mean_absolute_difference_as_percent_of_the_mean_size": 43.3, "mean_absolute_difference_in_changes_between_members_as_percent_of_their_mean_size": 12.5}}}]}